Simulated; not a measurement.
{"formula": "ScZr2", "space_group": "C2/c", "property": "Bader charges", "method": {"name": "r²SCAN, with Bader's analysis of the density", "program": "our DFT code", "known_error": "In our tests on over 100 crystals, our DFT code's and VASP's mean charges of an element differed by 0.01 e in the median, and by about 0.3 e at most, in perchlorates, where our DFT code's match a calculation with all the electrons."}, "notes": ["A Bader charge is not an oxidation state: in a salt it's usually smaller, and in an alloy it also counts how the atoms share the space.", "Our own script averages the atoms' charges, and gives any maximum of the density on a bond between two like atoms of a non-metal or metalloid to those atoms.", "Electrons between the atoms, as in an electride, count as an atom's unless the density has a maximum there."], "structure": {"cell": {"a": 9.8, "b": 5.67, "c": 6.056, "beta": 122.29}, "sites": [["Sc", "4e", 0, 0.0886, 0.25], ["Zr", "8f", 0.1656, 0.4204, 0.7562]], "relaxed_in": "r²SCAN", "starting_structure": "a calculated one from the Alexandria database"}, "values": {"mean_charges_e": {"Sc": 1.12, "Zr": -0.56}, "mean_basin_volumes_Å3": {"Sc": 14.3, "Zr": 28.4}}, "ground_state": {"method": "r²SCAN", "program": "our DFT code", "energy_above_hull_meV_per_atom": 9, "magnetic_order": "none"}, "run_times": {"this_property": ["Our DFT code, r²SCAN single point with Bader charges (6 atoms, 648 k-points): 27 s on 4 vCPUs (AMD EPYC)."]}}